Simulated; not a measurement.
{"property": "capture of carriers at a defect's level", "host": "wurtzite GaN", "formula": "GaN", "space_group": "P6_3mc", "defect": "Mg on a site of Ga next to P on a site of N", "symbol": "Mg_Ga–P_N", "level": "(+1/0)", "series": ["Capture at the levels of Mg_Ga–P_N in wurtzite GaN", "Capture at the (+1/0) level of Mg_Ga in wurtzite GaN, alone and with a neighbouring defect", "Capture at the (+1/0) level of P_N in wurtzite GaN, alone and with a neighbouring defect"], "method": "Every value is calculated by DFT, and not measured, in our plane-wave PAW DFT code. Each is under its method's name: the screened hybrid HSE06; DD-r²SCAN, which is r²SCAN with a share of 1/ε∞ = 0.184 of unscreened exact exchange; the middle-range hybrid HISS; or plain r²SCAN, whose gap is too narrow. The cell has 156 sites, on r²SCAN's lattice, with one mean-value k-point and smooth cutoffs centred on 480 eV (HSE06 and HISS) and 510 eV (DD-r²SCAN and r²SCAN). Each charge's start came from a search of many sites, shapes and spins in r²SCAN and HSE06, on an earlier build. HSE06 relaxed those starts. To find two states that a downhill path joins, one charge's structure is then given the other charge and relaxed. Each method relaxed both states at those spins, and followed each along the line through the minima, with closed shells kept unpolarised. Lower electronic states were searched for at both minima's structures, and not at the other points. The points take a looser SCF tolerance than the default, which moved a test's energy by under 0.2 meV. Where the carrier leaves its orbital on the defect, the difference of the two curves is extended as a straight line. Levels have Kumagai and Oba's correction (Phys. Rev. B 89, 195205), and count from that method's own band edges. The ions beyond the cell are added, as a second vibration that a point charge displaces, to the relaxation energies, Huang–Rhys factors, light, barriers and cross-sections. Cross-sections follow Alkauskas, Yan and Van de Walle (Phys. Rev. B 90, 075202), on each method's anharmonic curves. All take HSE06's electron–phonon coupling with the bands within 26 meV of the edge, uncorrected for the cell's charge, and a point charge's Sommerfeld factor at HSE06's harmonic mean mass. That analysis is by our own code. There is no spin–orbit coupling, dispersion term, vibrational entropy or narrowing of the gap by vibrations.", "lab_check": {"result": "This kind missed most of the marks that were set before it was compared with measurements. Only its levels passed. The figures are HSE06's, mostly for Si, Ge and GaN, and no gate oxide or silicon nitride was checked.", "levels": "Passed in HSE06 and DD-r²SCAN, and missed in the other two. 55 of 57 were found, and missed by 0.13 eV on average (10% of the gap), and by up to 0.67. DD-r²SCAN's missed by 0.13, HISS's by 0.18 and r²SCAN's by 0.28. Differences within a host missed by 0.14 eV, which is 90% of their mean size, though those over 0.2 eV had the right sign in 93% of pairs. The only three in oxides (Ga₂O₃ and ZnO) were all about 0.4 eV too shallow (34 to 71% of their depth). HSE06's gaps of GaN and AlN are 8% too narrow, and the other hybrids' 5 to 16% too wide. Oxides' gaps may be further off.", "relaxation_energies": "Missed. 20 were too large by 0.17 eV on average (53% of the measured mean), as an offset and not a factor, and the other hybrids' were larger still. In GaN about 0.07 eV of that comes from how the measured ones are defined. Changes within a host were good to 28%, and those over 0.1 eV had the right sign in 96% of pairs. Ten phonon energies were 37% too low, largely as they leave out the ions beyond the cell.", "light": "Missed. All 16 energies were too low, by 0.45 eV on average (17%; DD-r²SCAN's missed by 12% and HISS's by 11%) and by up to 1.3 in ZnO, though changes over 0.2 eV within a host all had the right sign. Ten widths in GaN were within 11% on average, but their order was unreliable.", "cross_sections": "Missed badly. 30 of 44 got a value. The 16 that release under three times their relaxation energy were off by a median factor of 10, and by up to 10⁵. The other 14 were off by a median factor of about 6,000, and by up to 10¹⁰ or more, nearly all too low, as were all 7 at attractive centres.", "barriers": "Missed. The cross-sections' own had a value for only 11, which missed by 0.02 eV on average, or as much as their size. Of the 16 classical barriers on the curves, 8 were under 0.1 eV, and the rest were 0.12 to 2.3 eV. So a high barrier or a small cross-section here doesn't show that the real capture is slow."}, "known_error": "A random sample, of 69 levels of 25 defects, was repeated in HSE06 in a cell about twice as large, at one k-point. In gaps over 2 eV the levels moved by 0.3% of the gap on average, the relaxation energies by 1.5% of their mean and the barriers by 5% of theirs. In narrower gaps those were 1.3%, 7% and 27%, the last mostly in a few cases. Cross-sections typically moved under twofold, but at worst by over 10⁵ (in Ge). By the later, fuller set of those repeats, about one in nine distances between the minima, and one in seven Huang–Rhys factors, moved by 10% or more. Searching 26 crossings in all coordinates changed their barriers by about 20% of their mean, and lowered 5 by over 0.1 eV. In a small cell, VASP's HSE06 repeated 172 sums of the two relaxation energies to 0.3% of their mean in the wider gaps, and to 0.5% in the narrower. In one more it ended in another electronic state, and was 55% higher. A barrier that rests on an extended curve is rough. Searching 61 defects again, with three times the random moves, found a lower state at 7 of their 183 stable charges (4%).", "definitions": "Q is the mass-weighted distance along the straight line from the higher charge's minimum (x = 0) to the lower's (x = 1). A charge's relaxation energy is its energy at the other's structure above its own minimum. Its phonon energy is from the cell's curvature along Q about that minimum, and its Huang–Rhys factor counts the phonons in its relaxation. A barrier on the curves is the least classical energy at which the two states meet, with the carrier at its band's edge. Tunnelling or a crossing off the line can make a real activation energy far lower, and a repulsive centre's field adds to it. Marcus's is (released − λ)²/4λ, for the mean relaxation energy λ, where the two are within twofold. A capture is inverted if it releases more than the final charge's relaxation energy. Light's energies are vertical ones, between the level and that band's edge. They're given where they lie in the gap and both charges keep the carrier on the defect, and don't show that it glows. A width is at half height, for a Gaussian. It takes one vibration along the line for all those in the cell, and so is narrower than they would give wherever soft and stiff ones both take part. A cross-section is for direct capture by many phonons alone, into one final structure, and is the coefficient over √(3kT/m), with the density-of-states mass. It leaves out capture through excited or hydrogen-like states, other vibrations, Auger capture and light, so a real one can be far larger. The carrier is taken to be in its band, though many oxides trap holes by themselves. A host's atom between the sites, with an empty site beside it, has sometimes just swung aside by about 1 Å, with its bonds whole. A small v is a vacancy.", "notes_with_values_in_HSE06_unless_they_name_another_method": ["Some of these results are doubtful; see the notes after them."], "band_gap_eV": {"HSE06": 3.21, "DD-r²SCAN": 3.69, "HISS": 4.06, "r²SCAN": 2.36}, "level_above_valence_band_eV": {"HSE06": 0.15, "DD-r²SCAN": 0.32, "HISS": 0.25, "r²SCAN": -0.05}, "distance_between_the_minima_u½Å": {"HSE06": 1.37, "DD-r²SCAN": 1.32, "HISS": 1.46, "r²SCAN": 0.74}, "longest_move_of_an_atom_Å": {"HSE06": 0.13, "DD-r²SCAN": 0.13, "HISS": 0.12, "r²SCAN": 0.07}, "part_of_each_relaxation_energy_from_ions_beyond_the_cell_eV": 0.14, "states": [{"charge": 1, "net_spin_μB": 2, "structure_in_HSE06": "One P lies on a 4-fold site of N, with 3 Ga at 2.27 to 2.32 Å and 1 Mg at 2.48 Å. One Mg lies 0.71 Å from a 4-fold site of Ga, with 4 N at 1.98 to 2.42 Å, 1 P at 2.48 Å and 1 Ga at 2.73 Å. Those two atoms are 2.48 Å apart.", "relaxation_is_a_rough_one_from_an_extended_curve_in": "HSE06, DD-r²SCAN and HISS", "relaxation_energy_eV": {"HSE06": 0.29, "DD-r²SCAN": 0.28, "HISS": 0.39, "r²SCAN": 0.18}, "phonon_energy_meV": {"HSE06": 27, "DD-r²SCAN": 27, "HISS": 33, "r²SCAN": 25}, "Huang_Rhys_factor": {"HSE06": 7.0, "DD-r²SCAN": 6.7, "HISS": 9.2, "r²SCAN": 3.2}}, {"charge": 0, "net_spin_μB": 1, "structure_in_HSE06": "One P lies on a 4-fold site of N, with 3 Ga at 2.23 Å and 1 Mg at 2.49 Å. One Mg lies 0.59 Å from a 4-fold site of Ga, with 4 N at 1.99 to 2.57 Å and 1 P at 2.49 Å. Those two atoms are 2.49 Å apart.", "relaxation_energy_eV": {"HSE06": 0.39, "DD-r²SCAN": 0.39, "HISS": 0.54, "r²SCAN": 0.21}, "phonon_energy_meV": {"HSE06": 33, "DD-r²SCAN": 35, "HISS": 40, "r²SCAN": 32}, "Huang_Rhys_factor": {"HSE06": 9.1, "DD-r²SCAN": 8.8, "HISS": 11.0, "r²SCAN": 3.6}}], "electron_capture": {"reaction": "Mg_Ga–P_N(+1) + e⁻ → Mg_Ga–P_N(0)", "centre": "attractive", "energy_released_eV": {"HSE06": 3.06, "DD-r²SCAN": 3.37, "HISS": 3.81, "r²SCAN": 2.42}, "barrier_rests_on_an_extended_curve_in": "HSE06, DD-r²SCAN, HISS and r²SCAN", "barrier_on_the_curves_eV": {"HSE06": "over 2.5", "DD-r²SCAN": "over 2.5", "HISS": "over 2.5", "r²SCAN": "over 2.5"}, "Marcus's_barrier_eV": {"HSE06": "over 2.5", "DD-r²SCAN": "over 2.5", "HISS": "over 2.5", "r²SCAN": "over 2.5"}, "emitted_light_eV": {"HSE06": 2.67, "DD-r²SCAN": 2.98, "HISS": 3.27, "r²SCAN": 2.21}, "its_width_at_0_K_eV": {"HSE06": 0.36, "DD-r²SCAN": 0.37, "HISS": 0.42, "r²SCAN": 0.3}, "doubts_on_the_cross_section": "In HSE06 the capture releases over three times its relaxation energy, where one vibration gives far too little, and other routes usually take over. The coupling along the line is very weak, as it is where symmetry forbids it, so other vibrations, or a band just past the edge, may carry the capture. An attractive centre often captures much faster through its hydrogen-like states.", "direct_multiphonon_cross_section_at_300_K_cm²": {"HSE06": "under 1e-24", "DD-r²SCAN": "under 1e-24", "HISS": "under 1e-24", "r²SCAN": "under 1e-24"}, "in_HSE06": {"coupling_eV_per_u½Å": 0.0006, "coupling_taken_at": "Mg_Ga–P_N(+1)", "Sommerfeld_factor_at_300_K": 7.4}}, "hole_capture": {"reaction": "Mg_Ga–P_N(0) + h⁺ → Mg_Ga–P_N(+1)", "centre": "neutral", "energy_released_eV": {"HSE06": 0.15, "DD-r²SCAN": 0.32, "HISS": 0.25, "r²SCAN": -0.05}, "barrier_rests_on_an_extended_curve_in": "HSE06, DD-r²SCAN and HISS", "barrier_on_the_curves_eV": {"HSE06": 0.02, "DD-r²SCAN": 0.0, "HISS": 0.02, "r²SCAN": 0.08}, "Marcus's_barrier_eV": {"HSE06": 0.03, "DD-r²SCAN": 0.0, "HISS": 0.03, "r²SCAN": 0.08}, "absorbed_light_that_frees_the_carrier_eV": {"HSE06": 0.54, "DD-r²SCAN": 0.71, "HISS": 0.78, "r²SCAN": 0.16}, "doubts_on_the_cross_section": "A value over 3.2e-14 cm² passes what s-wave scattering allows at 300 K, so it only shows that the capture is very fast.", "direct_multiphonon_cross_section_at_300_K_cm²": {"HSE06": 5.7e-14, "DD-r²SCAN": 1e-13, "HISS": 6.1e-14, "r²SCAN": 1.1e-15}, "its_range_among_the_hybrids_in_decades": 0.2, "in_HSE06": {"coupling_eV_per_u½Å": 0.11, "coupling_taken_at": "Mg_Ga–P_N(+1)", "Sommerfeld_factor_at_300_K": 1.0, "coefficient_at_300_K_cm³_per_s": 5.8e-07, "cross_section_cm²": {"150 K": 9e-14, "450 K": 4.3e-14}, "its_activation_energy_near_300_K_eV": -0.02}}, "agreement_between_methods": {"the_level_lies": {"in the gap's lower half": "HSE06, DD-r²SCAN and HISS", "outside the gap": "r²SCAN"}, "the_lower_barrier_on_the_curves_is": {"the hole's": "HSE06, DD-r²SCAN, HISS and r²SCAN"}, "the_electron's_capture_is": {"inverted": "HSE06, DD-r²SCAN, HISS and r²SCAN"}, "the_hole's_capture_is": {"not inverted": "HSE06, HISS and r²SCAN", "inverted": "DD-r²SCAN"}, "range_of_λ_among_the_hybrids_as_percent_of_its_mean": 34}, "atoms_in_HSE06": {"orbital_that_takes_the_carrier": "By Löwdin's projections at x = 0.5 and one k-point, which can make like atoms differ, it has 24% on P1 (mostly p), 8% on N3 (mostly p), 6% on N6 (mostly p) and 6% on N5 (mostly p), and 15% on the half of the atoms that is furthest from the defect.", "bonds_and_near_distances_that_change_most_Å_from_+1_to_0": ["N4–Mg1 2.422 → 2.566", "P1–N3 3.15 → 3.27", "Ga3–P1 2.322 → 2.230", "Ga4–Mg1 2.728 → 2.799", "Ga2–P1 2.288 → 2.231", "Ga1–P1 2.268 → 2.231", "Ga5–N6 1.964 → 1.927"], "columns": "atom | place at x = 0, in Å from the defect's middle | move to x = 1, in Å | moments at x = 0 and 1, in μB | Bader charges likewise", "nearest_atoms": ["P1 | 0.00 -0.01 1.24 | -0.01 0.00 0.14 | 0.72 0.49 | -0.77 -0.96", "Mg1 | 0.00 0.01 -1.24 | -0.01 -0.02 0.12 | 0.05 0.06 | 1.67 1.67", "N1 | -0.01 2.00 -1.24 | 0.00 -0.02 0.01 | 0.07 0.06 | -1.78 -1.79", "N2 | 1.72 -1.01 -1.22 | 0.00 0.00 0.00 | 0.12 0.05 | -1.75 -1.79", "N3 | -1.72 -1.00 -1.21 | 0.00 0.00 -0.02 | 0.17 0.06 | -1.72 -1.79", "Ga1 | -0.03 2.08 2.11 | 0.02 0.01 0.00 | 0.04 0.03 | 1.54 1.53", "Ga2 | 1.80 -1.10 2.13 | 0.02 0.04 -0.02 | 0.06 0.03 | 1.54 1.53", "Ga3 | -1.85 -1.09 2.14 | 0.01 0.03 -0.04 | 0.08 0.03 | 1.54 1.53", "N4 | 0.00 0.00 -3.66 | 0.00 -0.01 -0.02 | 0.00 0.00 | -1.74 -1.73", "Ga4 | 0.00 1.93 -3.17 | 0.00 -0.03 0.02 | 0.01 0.01 | 1.67 1.67", "N5 | 3.22 -0.01 1.42 | 0.05 0.00 0.00 | 0.07 0.00 | -1.65 -1.68", "N6 | -3.24 -0.01 1.42 | -0.05 -0.01 0.00 | 0.08 0.00 | -1.64 -1.68", "Ga5 | -4.84 -0.94 2.07 | -0.01 0.00 -0.01 | 0.01 0.00 | 1.68 1.69"]}, "curves_in_HSE06": {"columns": "x | Q in u½Å | the cell's energy in eV above its own minimum, of Mg_Ga–P_N(+1) | of Mg_Ga–P_N(0). Brackets mark a point that the curve leaves out, as one charge's electrons are changing their state there or before it, and a dash one that wasn't obtained.", "points": ["-3.50 | -4.79 | 2.625 | –", "-2.65 | -3.62 | 1.419 | –", "-1.81 | -2.47 | 0.623 | (1.892)", "-0.96 | -1.31 | 0.164 | 0.965", "0.00 | 0.00 | 0.000 | 0.249", "0.25 | 0.34 | 0.010 | 0.140", "0.50 | 0.68 | 0.037 | 0.062", "0.75 | 1.02 | 0.080 | 0.015", "1.00 | 1.37 | (0.136) | 0.000", "1.75 | 2.39 | (0.389) | 0.138", "2.57 | 3.51 | (0.873) | 0.594", "3.43 | 4.68 | – | 1.391", "4.34 | 5.94 | – | 2.588"]}, "host_crystal": {"primitive_cell_Å": ["3.1839 0.0000 0.0000", "-1.5920 2.7574 0.0000", "0.0000 0.0000 5.1846"], "supercell_matrix": [[3, -1, 1], [-2, -3, 2], [1, -2, -2]], "nearest_image_Å": 12.6, "means_over_directions_in_r²SCAN": {"optical_permittivity": 5.43, "static_permittivity": 9.95, "mean_longitudinal_optical_phonon_meV": 91}, "masses_of_one_band_and_valley_in_HSE06": {"electron": {"density_of_states": 0.2, "harmonic_mean": 0.2}, "hole": {"density_of_states": 1.4, "harmonic_mean": 0.51}}}, "notes_on_the_results": {"notes_with_values_in_HSE06_unless_they_name_another_method": ["Mg_Ga–P_N(+1) is never the lowest charge (a negative U), by at least 0.51 eV: +5 and 0 are equal at 0.66 eV from the valence band's edge.", "In r²SCAN the level lies outside the gap, so one of the two charges would give up its carrier to a band.", "In r²SCAN the carrier's orbital reaches across much of the cell, so its values may depend on the cell's size."]}, "run_times": ["HSE06 relaxation and search for lower electronic states in our DFT code, 3 runs (156 atoms): 22 to 51 s each on one H100.", "HSE06 in our DFT code: both charges' relaxations, the points of both curves, and the searches for lower electronic states (156 atoms): 210 s on one H100.", "HSE06 relaxation of the perfect supercell, and band edges in the primitive cell, in our DFT code (156 atoms): 19 s on one H200.", "HSE06 electron–phonon couplings with the band edges in our DFT code (156 atoms): 163 s on one H100.", "DD-r²SCAN in our DFT code: both charges' relaxations, the points of both curves, and the searches for lower electronic states (156 atoms): 263 s on one H100.", "DD-r²SCAN relaxation of the perfect supercell, and band edges in the primitive cell, in our DFT code (156 atoms): 17 s on one H200.", "HISS in our DFT code: both charges' relaxations, the points of both curves, and the searches for lower electronic states (156 atoms): 280 s on one H100.", "HISS relaxation of the perfect supercell, and band edges in the primitive cell, in our DFT code (156 atoms): 28 s on one H200.", "r²SCAN in our DFT code: both charges' relaxations, the points of both curves, and the searches for lower electronic states (156 atoms): 1,040 s on 32 vCPUs (Intel Xeon 6975P-C).", "r²SCAN relaxation of the perfect supercell, and band edges in the primitive cell, in our DFT code (156 atoms): 12 s on one H200."]}